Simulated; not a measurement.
{"formula": "Li10N3Br", "space_group": "P-6m2", "property": "surface energy and band edges", "of": {"face": "(1 1 -2 0)", "terminations": ["half a plane of Li, with Li4N2 at 0.60 Å beneath it as cut", "half a plane of Li, with Li4NBr at 1.24 Å beneath it as cut"]}, "method": {"name": "r²SCAN on a slab", "program": "dft"}, "notes": ["The cut leaves half of one plane on each side, and a face that ends in a whole plane can have very different values.", "The cut breaks 10.2 Li–N (1.96 to 2.06 Å) and 4.1 Li–Br (2.88 Å) bonds per nm², besides 6.1 Li–Br (3.42 Å) contacts, for the two new faces together.", "The slab's two sides differ, so its energy and stress are their means, and any pair of numbers is in the order of the terminations.", "The slab is bare and stoichiometric. A learned potential (PET-OMat) chose its cut.", "The remaining notes are on the crystal's structure and ground state.", "The gap in r²SCAN is typically 20 to 30% too narrow, by our tests."], "caution": "Some of these results are doubtful; see the notes after them.", "structure": {"cell": {"a": 7.363, "c": 3.846}, "sites": [["Li", "1a", 0, 0, 0], ["Li", "3j", 0.1653, 0.8347, 0], ["Li", "3j", 0.5547, 0.4453, 0], ["Li", "3k", 0.8415, 0.1585, 0.5], ["N", "3j", 0.8419, 0.1581, 0], ["Br", "1d", "1/3", "2/3", 0.5]], "relaxed_in": "r²SCAN", "starting_structure": "a calculated one from the Materials Project", "slab": {"atoms": 140, "thickness_A": 18.4, "surface_cell": {"a": 3.85, "b": 25.5, "gamma": 90.0}}}, "values": {"mean_surface_energy_J_per_m2": null, "ionisation_energy_eV": null, "electron_affinity_eV": null}, "ground_state": {"method": "r²SCAN", "program": "dft", "energy_above_hull_meV_per_atom": 0, "magnetic_order": "none"}, "notes_on_the_results": {"notes": ["Those differ slightly, which adds to the error of any difference between the runs, and can by itself fail a check.", "As cut, the slab has an electric field inside, from a polar cut or from charge that passes between its sides, and it wasn't relaxed. Another termination of this face needn't have one. Such a field tilts a slab's levels, and makes its energy depend on its thickness. So its figures are unreliable, and none is given as a value."], "on_the_method": {"known_error": "None applies, since it gives no value."}}, "run_times": {"this_property": ["The learned potential PET-OMat, first guess at the structure, which DFT may not use (14 atoms): 9 s on 4 vCPUs (Intel Xeon).", "The learned potential PET-OMat, screening and relaxations of candidate slabs, 6 runs (at most 128 atoms): from 87 s (1 face) to 6.9 min (10 faces) on 16 vCPUs, summing to 17 min.", "r²SCAN single point (42 atoms, 18 k-points, cell with vacuum): 95 s on 4 vCPUs (Intel Xeon).", "r²SCAN single point (42 atoms, 120 k-points, cell with vacuum): 66 s on 16 vCPUs (AMD EPYC).", "r²SCAN single point, 8 runs: from 6 s (14 atoms, 63 k-points) to 25 s (28 atoms, 48 k-points) on 4 vCPUs (Intel Xeon), summing to 1.9 min.", "r²SCAN single point, 26 runs: from 7 s (14 atoms, 1,088 k-points) to 4.5 min (168 atoms, 35 k-points, cell with vacuum) on 16 vCPUs, summing to 27 min.", "r²SCAN single point with band energies (14 atoms, 54 k-points, bands at 1 k-point): 6 s on 4 vCPUs (Intel Xeon).", "HSE06 single point (14 atoms, 54 k-points): 8 s on 16 vCPUs (AMD EPYC).", "Together these used 12 vCPU-hours.", "These runs were for 10 cuts of its faces together."]}}